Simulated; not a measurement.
{"formula": "C8H16N2O2S2", "space_group": "P2_1/c", "property": "spin–orbit splittings at the band edges", "method": {"name": "r²SCAN with spin–orbit coupling", "program": "dft", "known_error": "In our tests on 11 semiconductors with no atom heavier than tellurium, r²SCAN's split-off energies were typically 5% under the measured ones (in Carrier and Wei, arXiv:cond-mat/0403409), while its gaps are usually too narrow, and its spin splittings have had only one test against measurement (Sakano et al., arXiv:1205.3005)."}, "notes": ["The bands, and so the gap, were made self-consistent with spin–orbit coupling, with no atom moved.", "The crystal has an inversion, which with time reversal keeps every level twofold, so no band's spins are split.", "Coordinates of k are in the reciprocal axes of the conventional cell.", "The remaining notes are on the crystal's structure and ground state.", "In a crystal of molecules, the gap in r²SCAN+rVV10 was typically 35 to 45% narrower than by G₀W₀ in our tests."], "values": {"r²SCAN_gap_without_the_coupling_eV": 2.08, "r²SCAN_gap_with_the_coupling_eV": 2.08, "valence_top_at": "zone-boundary point k = (0.5, 0, 0)", "conduction_bottom_at": "zone-boundary point k = (0.5, 0, 0)", "valence_spin_splitting_meV": 0, "valence_spin_splitting_coefficient_α_eV_Å": 0, "conduction_spin_splitting_meV": 0, "conduction_spin_splitting_coefficient_α_eV_Å": 0}, "structure": {"cell": {"a": 6.563, "b": 4.668, "c": 19.555, "beta": 108.77}, "sites": [["C", "4e", 0.0916, 0.0921, 0.4961], ["C", "4e", 0.2584, 0.2529, 0.9063], ["C", "4e", 0.2564, 0.1261, 0.3339], ["C", "4e", 0.4065, 0.2158, 0.8024], ["H", "4e", 0.0154, 0.0194, 0.6072], ["H", "4e", 0.01, 0.3162, 0.2622], ["H", "4e", 0.2156, 0.0244, 0.9015], ["H", "4e", 0.3041, 0.5994, 0.8422], ["H", "4e", 0.3737, -0.0138, 0.7999], ["H", "4e", 0.4183, 0.2705, 0.9466], ["H", "4e", 0.3823, 0.2095, 0.2476], ["H", "4e", 0.426, 0.751, 0.665], ["O", "4e", 0.0399, 0.1251, 0.2851], ["N", "4e", 0.1047, 0.0902, 0.4303], ["S", "4e", 0.2551, 0.2233, 0.0652]], "relaxed_in": "r²SCAN+rVV10", "starting_structure": "a measured one from the Crystallography Open Database"}, "ground_state": {"method": "r²SCAN+rVV10", "program": "dft", "energy_above_hull_meV_per_atom": 139, "magnetic_order": "none"}, "notes_on_the_results": {"notes": ["Without the coupling, neither edge is a threefold level that lies clear of the other bands, so no split-off energy is given.", "The remaining notes are on the crystal's structure and ground state.", "Its volume ends 6% smaller than in the measured structure from which it began. The calculation leaves out thermal and zero-point expansion."]}, "run_times": {"this_property": ["r²SCAN single point, 2 runs (60 atoms): 8 s (16 k-points) and 21 s (70 k-points) on 16 vCPUs (Intel Xeon).", "r²SCAN single point with band energies, 3 runs (60 atoms, 16 k-points): from 15 s (bands at 52 k-points) to 19 s (bands at 29 k-points) on 16 vCPUs (Intel Xeon), summing to 51 s.", "r²SCAN+SOC single point with band energies (60 atoms, 16 k-points, with a search for the band edges over many further k-points): 24 s on 16 vCPUs (Intel Xeon).", "Together these used 28 vCPU-minutes."]}}